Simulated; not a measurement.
{"formula": "AuAlTe2", "space_group": "P-1", "property": "electric field gradients and quadrupole couplings", "method": {"name": "r²SCAN+rVV10", "program": "dft", "known_error": "These runs use's own PAW data, which differ from the ground state's."}, "notes": ["The gradients are for atoms at rest. Vzz is the tensor's principal value of largest size. A coupling is the size of eQVzz/h, for the isotope's tabulated quadrupole moment Q (Stone, IAEA, INDC(NDS)-0833, 2021). A site's number counts its element's sites in the structure's order.", "Spin–orbit coupling is left out, which can move the gradients at and beside Au and Te. In our tests it moved some heavy elements' by next to nothing, and Bi's in Bi₂Se₃ by over half.", "The remaining notes are on the crystal's structure and ground state.", "Without spin–orbit coupling, a narrow gap in r²SCAN+rVV10 of a compound of Sb, Te, Hg or Tl can be too wide as well as too narrow.", "With spin–orbit coupling a gap in r²SCAN+rVV10 is usually too narrow, so it needn't be nearer the real one than the gap without."], "structure": {"cell": {"a": 5.397, "b": 6.569, "c": 6.543, "alpha": 86.3, "beta": 88.56, "gamma": 89.97}, "sites": [["Au", "2i", 0.0019, 0.2695, 0.4997], ["Al", "2i", 0.5, 0.2484, 0.4999], ["Te", "2i", 0.2717, 0.0163, 0.2367], ["Te", "2i", 0.2868, 0.4828, 0.7766]], "relaxed_in": "r²SCAN+rVV10", "starting_structure": "a calculated one from the Alexandria database"}, "values": {"sites": {"Au": {"Vzz_1e21_V_per_m2": -2.06, "asymmetry": 0.39, "Vzz_axis": "towards a neighbouring Al", "isotope": "197Au", "quadrupole_coupling_size_MHz": 27.2, "highest_NQR_line_MHz": 13.9}, "Al": {"Vzz_1e21_V_per_m2": 0.57, "asymmetry": 0.78, "isotope": "27Al", "quadrupole_coupling_size_MHz": 2.01, "highest_NQR_line_MHz": 0.55}, "Te1": {"Vzz_1e21_V_per_m2": -21.4, "asymmetry": 0.48}, "Te2": {"Vzz_1e21_V_per_m2": -23.2, "asymmetry": 0.53}}}, "ground_state": {"method": "r²SCAN+rVV10", "program": "dft", "energy_above_hull_meV_per_atom": 68, "magnetic_order": "none"}, "notes_on_the_results": {"notes": ["By Löwdin's projections in the DFT code, Au's d orbitals hold 9.74 electrons, and dxy + dx²−y² − (dxz + dyz)/2 − dz² is +0.06, with z along the axis of Vzz. These counts move charge from anions to cations, so they compare only between sites with like neighbours, and to about 0.03 electron. A positive imbalance makes Vzz more positive, but uneven p orbitals, which aren't counted, often outweigh it.", "The gradient at Au is less sure than the known error says. Those of linear gold(I) were 11 to 38% too small, and those of square-planar gold(III) up to 1.9 mm/s off, most of all where the measured one is near zero.", "The remaining notes are on the crystal's structure and ground state.", "Another structure of this formula, one from OQMD in space group Ibam, lies 61 meV per atom below the crystal."]}, "run_times": {"this_property": ["r²SCAN+rVV10 single point with electric field gradients (8 atoms, 180 k-points): 18 s on 4 vCPUs (Intel Xeon).", "r²SCAN+rVV10 single point (8 atoms, 180 k-points): 21 s on 16 vCPUs (Intel Xeon).", "Together these used 6.8 vCPU-minutes."]}}